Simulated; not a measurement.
{"material": "an amorphous solid of 15.0% Ga, 20.0% Ge, 65.0% Se by atoms", "nominal_atomic_percent": {"Ga": 15.0, "Ge": 20.0, "Se": 65.0}, "how_its_cells_were_made": "A learned potential (a NEP) cooled 6 melts of about 100 atoms (starting temperature 1200 K) at 0.7 K/ps, under 0.3 GPa, and another, PET-MAD, annealed them. VASP, in r²SCAN+rVV10 without spin, then relaxed each glass's atoms and volume at 0 K. The melts were cooled under a load, which was chosen to bring six trial glasses near their measured densities. So fast a quench leaves more disorder than a real glass has, and the composition may really crystallise or unmix.", "cell": "Number 2 of 6. One cell's values scatter about the glass's.", "atoms_in_the_cell": {"Ga": 16, "Ge": 20, "Se": 66}, "structure": {"method": "A learned potential's quench, last relaxed in r²SCAN+rVV10 by our DFT code.", "cubic_cell_side_angstrom": 14.22, "positions_angstrom": {"Ga": [[12.06, 5.41, 1.38], [14.1, 13.56, 13.01], [0.17, 11.65, 6.82], [8.12, 6.96, 7.72], [11.51, 8.77, 6.55], [11.81, 13.81, 2.09], [6.41, 4.38, 8.89], [9.53, 13.65, 5.34], [10.16, 4.39, 9.29], [3.5, 7.4, 2.21], [2.7, 8.75, 8.65], [6.83, 13.21, 13.4], [14.16, 10.88, 1.33], [3.6, 11.84, 6.45], [6.44, 8.66, 1.34], [4.97, 10.87, 9.26]], "Ge": [[5.82, 6.24, 4.81], [4.43, 3.7, 5.9], [3.74, 4.0, 11.61], [1.35, 12.26, 9.72], [8.31, 12.76, 8.7], [1.47, 4.1, 2.53], [11.95, 8.6, 3.07], [12.28, 8.37, 13.67], [9.47, 2.22, 2.98], [8.07, 1.7, 10.55], [13.46, 6.15, 8.09], [5.43, 7.55, 11.23], [11.7, 13.06, 8.03], [3.42, 10.63, 2.27], [5.35, 11.93, 3.12], [3.61, 0.67, 12.81], [8.38, 12.05, 1.87], [11.03, 7.62, 10.39], [13.11, 2.53, 3.52], [0.89, 2.12, 12.13]], "Se": [[3.78, 9.42, 10.84], [2.37, 6.55, 9.5], [4.41, 9.64, 7.16], [7.18, 11.12, 10.01], [13.03, 1.09, 11.78], [6.52, 4.0, 4.85], [5.34, 12.97, 5.21], [1.54, 0.79, 14.14], [13.7, 7.86, 6.46], [6.56, 13.66, 1.81], [11.17, 0.62, 6.63], [13.58, 0.22, 3.55], [7.29, 8.78, 12.07], [4.41, 6.2, 12.8], [3.58, 5.95, 5.57], [10.18, 8.63, 4.63], [10.4, 1.18, 1.09], [8.04, 1.04, 4.46], [1.68, 12.22, 5.18], [12.93, 6.5, 3.26], [0.43, 3.92, 4.69], [8.57, 11.82, 6.57], [10.72, 9.02, 1.11], [5.76, 6.53, 2.42], [10.31, 2.15, 10.01], [0.99, 11.7, 11.95], [0.66, 10.15, 8.7], [12.05, 11.29, 6.42], [9.88, 8.59, 8.41], [8.49, 11.45, 13.87], [12.53, 12.38, 0.23], [9.6, 5.92, 11.03], [10.4, 12.69, 9.94], [6.91, 3.67, 11.09], [1.93, 12.24, 1.55], [13.34, 7.19, 10.19], [3.61, 12.87, 8.77], [2.88, 9.0, 3.87], [11.16, 9.48, 11.84], [8.28, 4.07, 2.1], [1.89, 6.0, 1.22], [3.29, 1.91, 4.83], [5.91, 6.82, 8.94], [7.2, 10.25, 3.11], [9.92, 4.76, 0.55], [4.64, 2.57, 13.61], [1.35, 5.06, 8.02], [7.21, 7.9, 5.7], [8.44, 4.58, 7.53], [2.57, 1.14, 10.71], [11.83, 4.61, 7.55], [12.59, 6.09, 13.36], [7.07, 0.56, 8.66], [1.27, 4.35, 12.31], [4.61, 12.75, 12.71], [4.2, 9.21, 0.47], [13.52, 10.29, 3.53], [0.29, 9.13, 14.0], [11.07, 3.3, 4.37], [14.09, 13.7, 8.36], [8.46, 0.47, 12.51], [4.56, 3.07, 8.14], [3.42, 2.66, 2.63], [10.31, 12.22, 3.32], [13.64, 3.33, 1.3], [7.81, 7.56, 13.97]]}}, "density": {"method": "The volume that VASP's r²SCAN+rVV10 gave after the learned potential's quench.", "known_error": "It was about 4% under the measured density in 32 chalcogenide glasses and films.", "g_per_cm3": 4.49}, "thermal_conductivity": {"method": "Calculated by the harmonic theory of Allen and Feldman, in r²SCAN+rVV10 without spin, by our plane-wave PAW DFT code. That relaxed the cell's atoms again at its volume, to 0.003 eV/Å, and found its force constants by perturbation theory, at 420 eV and Γ. They were interpolated to 4×4×4 wavevectors, with the long-ranged forces of the Born charges. A mode's diffusivity sums its couplings to the others by the heat flux, and we gave that sum's delta function a Gaussian's standard deviation of 0.43 meV, which is four spacings of the lower half of the modes. The modes have Bose–Einstein statistics, and the structure is frozen at every temperature. Anharmonicity, the long free paths of sound waves, any electrons' heat and a film's interfaces are left out.", "known_error": "It usually reads low, and it failed its check on changes. For about 35 chalcogenide glasses and films at room temperature, it gave a median of about 0.75 of the measured value, and 0.6 to 1.15 for eight in ten. Most bulk selenides read about 0.7, as did Ge₂Sb₂Te₅, the best-measured film, while one laboratory's films and two Te-rich glasses mostly read high. It followed the changes among bulk Ge–Ga–Se glasses, but among like tellurides it did worse than assuming none. Other temperatures are unchecked, and many such glasses soften or crystallise below 600 K.", "at_300_k_w_per_m_k": 0.184, "along_x_y_and_z_at_300_k_w_per_m_k": [0.203, 0.168, 0.183], "by_temperature_w_per_m_k": {"100 K": 0.161, "150 K": 0.174, "200 K": 0.18, "250 K": 0.183, "300 K": 0.184, "400 K": 0.186, "500 K": 0.187, "600 K": 0.187}}, "dielectric_response": {"method": "Perturbation theory in r²SCAN+rVV10 by our DFT code, on one shifted k-point, with the ions' part from the harmonic modes at Γ. One soft mode can dominate that part in a cell.", "known_error": "These weren't checked against measurements, and defect levels in a quenched cell's gap can inflate them. In 99 chalcogenide cells the electronic constant was a median 6% above that of a method in VASP, and the static one 9%.", "electronic_dielectric_constant": 6.8, "static_dielectric_constant": 10.2, "mean_born_charges_e": {"Ga": 2.42, "Ge": 2.48, "Se": -1.34}}, "run_times": ["r²SCAN+rVV10 relaxation, perturbation theory with a field and Allen–Feldman sums in our DFT code (102 atoms): 3,414 s on 16 vCPUs (AMD EPYC)."]}